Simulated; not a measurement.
{"formula": "Fe4Pt5Ag", "space_group": "P4/mmm", "property": "Bader charges", "method": {"name": "r²SCAN, with Bader's analysis of the density", "program": "our DFT code", "known_error": "In our tests on over 100 crystals, our DFT code's and VASP's mean charges of an element differed by 0.01 e in the median, and by about 0.3 e at most, in perchlorates, where our DFT code's match a calculation with all the electrons."}, "notes": ["Sites are numbered by element in the order of the structure's list, and are given only where an element's atoms differ by 0.05 e or more.", "A Bader charge is not an oxidation state: in a salt it's usually smaller, and in an alloy it also counts how the atoms share the space.", "Our own script averages the atoms' charges, and gives any maximum of the density on a bond between two like atoms of a non-metal or metalloid to those atoms.", "Electrons between the atoms, as in an electride, count as an atom's unless the density has a maximum there.", "The values leave out spin–orbit coupling.", "The remaining notes are on the crystal's structure and ground state.", "r²SCAN puts the magnetic metals Cr, Fe and Co too low in energy beside many of their compounds, so one that has been made can seem unstable, most of all where that element is among its competing phases.", "r²SCAN can give a metal moments that are too large, or that the real one lacks, and can choose the wrong order."], "caution": "The crystal's structure or ground state is in some doubt; see the notes after the results.", "structure": {"cell": {"a": 2.754, "c": 18.959}, "sites": [["Fe", "2g", 0, 0, 0.0973], ["Fe", "2g", 0, 0, 0.2925], ["Pt", "1c", 0.5, 0.5, 0], ["Pt", "2h", 0.5, 0.5, 0.1947], ["Pt", "2h", 0.5, 0.5, 0.3861], ["Ag", "1b", 0, 0, 0.5]], "relaxed_in": "r²SCAN", "starting_structure": "a calculated one from the Alexandria database"}, "values": {"mean_charges_e": {"Fe": 0.81, "Pt": -0.69, "Ag": 0.2}, "charges_of_unlike_sites_e": {"Pt1": -0.79, "Pt2": -0.78, "Pt3": -0.54}, "mean_basin_volumes_Å3": {"Fe": 10.0, "Pt": 17.8, "Ag": 14.9}}, "ground_state": {"method": "r²SCAN", "program": "our DFT code", "energy_above_hull_meV_per_atom": 11, "magnetic_order": "ferromagnetic", "kind_of_order_is_decided_in_this_method": false}, "notes_on_the_results": {"notes": ["The remaining notes are on the crystal's structure and ground state.", "The magnetic order is undecided, since the lowest states are too close to rank with confidence."]}, "run_times": {"this_property": ["Our DFT code, r²SCAN single point with Bader charges (10 atoms, 648 k-points, spin-polarised): 27 s on 16 vCPUs (AMD EPYC)."]}}